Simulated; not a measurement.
{"formula": "Li2CaP2O7", "space_group": "R32", "property": "band gap", "method": {"name": "HSE06, without phonons or spin–orbit coupling, but for the values that name the coupling", "program": "dft"}, "notes": ["HSE06's band edges were sought on its k-mesh, at points where the ground state's bands lie at or near their edges, and where its own levels pointed to a narrower gap. So a place that symmetry doesn't fix is usually taken from those bands, and is only rough.", "Coordinates of k are in the reciprocal axes of the conventional cell."], "structure": {"cell": {"a": 5.127, "c": 21.018}, "sites": [["Li", "6c", 0, 0, 0.2468], ["Ca", "3a", 0, 0, 0], ["P", "6c", 0, 0, 0.4244], ["O", "3b", 0, 0, 0.5], ["O", "18f", 0.0034, 0.2864, 0.4042]], "relaxed_in": "r²SCAN", "starting_structure": "a calculated one from the Alexandria database"}, "values": {"band_gap_eV": 6.93, "gap_type": "indirect", "valence_top_at": "near k = (0, 0, 0.59)", "conduction_bottom_at": "Γ", "least_direct_gap_eV": 6.99, "least_direct_gap_at": "near k = (0, 0, 0.2)", "band_gap_with_spin_orbit_eV": 6.93}, "ground_state": {"method": "r²SCAN", "program": "dft", "energy_above_hull_meV_per_atom": 58, "band_gap_eV": 5.75, "magnetic_order": "none"}, "notes_on_the_results": {"notes": ["At their nearest, the two edges' k-points lie 0.18 Å⁻¹ apart.", "Spin–orbit coupling doesn't change the gap in r²SCAN on this structure, and so is taken not to change HSE06's."], "on_the_method": {"known_error": "In our tests on 19 crystals other than halides to which it gave over 6 eV, HSE06 missed the measured gap, mostly an edge of absorption, by 0.65 eV on average, and was usually too narrow."}}, "run_times": {"this_property": ["HSE06 single point with band energies (12 atoms, 32 k-points, bands at 2 k-points): 30 s on 16 vCPUs (Intel Xeon).", "r²SCAN+SOC single point with band energies (12 atoms, 108 k-points, with a search for the band edges over many further k-points): 16 s on 16 vCPUs (Intel Xeon).", "Together these used 12 vCPU-minutes.", "Of these, the runs added for a study of the band edges with spin–orbit coupling (methods run: r²SCAN+SOC) used 4.3 vCPU-minutes.", "A calculation may also rest on runs that weren't added for it."]}}